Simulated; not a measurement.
{"formula": "Ti3RuTe6", "space_group": "R-3", "property": "orbital make-up of the electronic states", "method": {"name": "r²SCAN, with Löwdin's projections of the states", "program": "our DFT code", "known_error": "In our tests on 61 crystals, our DFT code and VASP agreed within 0.05 eV on a centre and 1 point on a share nine times in ten, but another choice of orbitals often changes a share by 10 to 60% of itself, and typically moves a centre by 0.1 eV, or by 0.3 for an early metal's d and 0.7 for a metal's p."}, "notes": ["Our DFT code projects the states on free atoms' orbitals, made orthogonal by Löwdin's method, and our own script averages over energy, so counts and shares are approximate.", "A shell's centre is the mean energy of the middle 80% of its filled states, over all its element's atoms, and its marks are the means around their 10% and 90% points. Its count includes its share of the bonds, so a formally empty shell has one too.", "Energies are from the Fermi level, and states are counted down to −12 eV, or −17 for Ti 3d, Te 5s and Te 5p. A shell may have gaps between its marks, so its centre is a mean and needn't be a level. Weight in a distant band can pull a mark far out, and the centre too.", "Densities of states are of both spins, and are converged to about 5%, except beside narrow peaks and in dips. Those at the Fermi level are averaged over about 0.1 eV, so beside a steep edge they take in its tail.", "The rest of the states lies in shells that aren't named, such as most elements' outer s, or in no orbital, as between the atoms. Most metals' empty p shells aren't projected on, so their neighbours' counts and shares take in part of that weight.", "These states are calculated without spin–orbit coupling, which would split Te 5p.", "The remaining notes are on the crystal's structure and ground state.", "r²SCAN can give a metal moments that are too large, or that the real one lacks, and can choose the wrong order."], "values": {"filled_shells": {"Ti 3d": {"electrons_per_atom": 2.9, "centre_eV": -2.3, "lower_mark_eV": -5.8, "upper_mark_eV": -0.4}, "Ru 4d": {"electrons_per_atom": 7.5, "centre_eV": -2.51, "lower_mark_eV": -4.9, "upper_mark_eV": -0.8}, "Te 5s": {"electrons_per_atom": 1.8, "centre_eV": -11.85, "lower_mark_eV": -12.7, "upper_mark_eV": -9.5}, "Te 5p": {"electrons_per_atom": 4.3, "centre_eV": -3.55, "lower_mark_eV": -5.5, "upper_mark_eV": -1.6}}, "states_at_the_fermi_level_per_eV_per_atom": 0.37, "mean_states_per_eV_per_atom_in_ranges_from_the_fermi_level": {"−1.5 to 0 eV": 0.53, "−0.3 to 0 eV": 0.28, "0 to 0.3 eV": 0.75, "0 to 1.5 eV": 1.09}, "shares_at_the_fermi_level_percent": {"Ti 3d": 66, "Te 5p": 15, "Ru 4d": 13, "Te 5s": 2, "the rest": 4}, "states_at_the_fermi_level_per_eV_per_atom_of_its_element": {"Ti 3d": 0.82, "Ru 4d": 0.48, "Te 5s": 0.01, "Te 5p": 0.093}}, "structure": {"cell": {"a": 6.7, "c": 18.87}, "sites": [["Ti", "3a", 0, 0, 0], ["Ti", "6c", 0, 0, 0.3349], ["Ru", "3b", 0, 0, 0.5], ["Te", "18f", 0.0002, 0.3372, 0.4216]], "relaxed_in": "r²SCAN", "starting_structure": "a calculated one from the Open Quantum Materials Database"}, "ground_state": {"method": "r²SCAN", "program": "our DFT code", "energy_above_hull_meV_per_atom": 65, "magnetic_order": "ferromagnetic"}, "notes_on_the_results": {"notes": ["Within 1.5 eV of the Fermi level the density of states, per eV and atom and averaged over about 0.1 eV, is highest (1.54) at +0.90 eV. Within 1.5 eV of the Fermi level it is lowest (0.27) at −0.10 eV."]}, "run_times": {"this_property": ["Our DFT code, r²SCAN single point with density of states (10 atoms, 7×7×7 k-mesh, 12×12×12 k-mesh for the density of states, spin-polarised): 91 s on 16 vCPUs (AMD EPYC)."]}}